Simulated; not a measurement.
{"formula": "VO2", "space_group": "C2/m", "property": "quasiparticle band gap", "method": {"name": "G₀W₀ from HSE06, without phonons or spin–orbit coupling, but for the values that name the coupling", "program": "VASP 6.6.1", "known_error": "In our tests on 15 magnetic insulators of 3d metals, G₀W₀ from HSE06 was within 0.45 eV of the measured gap, mostly an optical one, in five of divalent manganese, and 0.8 to 1.8 eV too wide in the others, but in one more, which r²SCAN leaves nearly without a gap, it was 1.1 eV too narrow."}, "notes": ["The d orbitals of V are filled as in the ground state, but neither HSE06 nor G₀W₀ has a U.", "The least direct gap is taken within one spin.", "HSE06 can hold up moments and open a false gap in a compound that is really a metal, as many with one d electron or a mixed valence are.", "VASP gives the quasiparticle levels, in the ground state's magnetic order, and our own scripts extrapolate them in k-points and basis and interpolate them between k-points.", "Coordinates of k are in the reciprocal axes of the conventional cell.", "The remaining notes are on the crystal's structure and ground state.", "A real form can lie above another if it is made at high pressure or temperature. DFT can also misrank two forms, as r²SCAN puts rutile above anatase, and hcp Co above bcc.", "r²SCAN+U can choose the wrong magnetic order, or give one to a crystal that really has none.", "A U can give moments to a compound with one d electron that really has none, as it does the metal SrVO₃, and VO₂, whose ions really pair."], "caution": "Some of these results are doubtful; see the notes after them.", "structure": {"cell": {"a": 8.878, "b": 5.993, "c": 4.458, "beta": 90.48}, "sites": [["V", "4g", 0, 0.2396, 0], ["V", "4i", 0.2582, 0, 0.4866], ["O", "4i", 0.0972, 0, 0.7979], ["O", "4i", 0.3956, 0, 0.1997], ["O", "8j", 0.149, 0.2561, 0.2984]], "relaxed_in": "r²SCAN+U (U = 1 eV on V)", "starting_structure": "a calculated one from the Materials Project"}, "values": {"band_gap_eV": 1.75, "gap_type": "indirect", "valence_top_at": "near k = (0.33, 0.53, 0.11)", "conduction_bottom_at": "zone-boundary point k = (1, 0, −0.5)", "least_direct_gap_eV": 2.06, "least_direct_gap_at": "near k = (0.39, 0.51, 0.14)", "numerical_error_eV": 0.14, "band_gap_with_spin_orbit_eV": 1.75, "band_gap_in_HSE06_eV": 1.89, "distance_between_the_two_spins'_valence_tops_eV": 0.79, "distance_between_the_two_spins'_conduction_bottoms_eV": 0.72, "quasiparticle_weight_at_valence_top": 0.73, "quasiparticle_weight_at_conduction_bottom": 0.73}, "measured": ["The measured band gap is 0.6 ± 0.1 eV, in a phase that strain holds, at an unstated temperature, by infrared spectroscopy and ellipsometry, on a twinned crystal, taken here to be of the form with space group C2/m (Huffman et al., arXiv:1608.08227, 2016).", "A measured gap includes the effects of vibrations and of spin–orbit coupling, which usually narrow it, and an optical one is lower again by the exciton's binding. Where the gap is indirect, a value that isn't said to be direct or indirect may be the lowest direct gap."], "ground_state": {"method": "r²SCAN+U", "program": "our DFT code", "energy_above_hull_meV_per_atom": 9, "band_gap_eV": 0.45, "magnetic_order": "ferromagnetic", "kind_of_order_is_decided_in_this_method": false}, "notes_on_the_results": {"notes": ["Both edges belong to the majority spin.", "The valence top of the majority spin lies 0.79 eV above the other spin's, and the conduction bottom of the majority spin lies 0.72 eV below the other spin's. The two bottoms lie 0.93 eV apart in r²SCAN+U and 0.79 eV apart in HSE06.", "By their charge within the atoms' spheres, at the nearest k-points that were calculated, the states at the top are 57% V d and 32% O p, and those at the bottom 79% V d. Those at the other spin's bottom are 79% V d. In these runs HSE06's own gap is 1.89 eV. The electrons' permittivity ε∞, in the RPA on HSE06's orbitals, is 6.5 on the finest mesh. The quasiparticles' weights Z are 0.73 at the top and 0.73 at the bottom.", "Convergence: meshes of 8 and 12 k-points, with the screening and the empty bands cut off at 100 eV, put the two edge states 1.60 eV apart. Extrapolating the mesh changes that by 0.00 eV, and extrapolating the basis by +0.15 eV. These steps are numerical, and only their sum is G₀W₀'s gap. The basis's effect was found by G₀W₀ from r²SCAN+U on a coarse mesh, with cutoffs of up to 400 eV, and carried to these states by a fit on their orbitals. The gap's numerical error is about ±0.14 eV, mostly from the basis. The error of the conduction bottoms' distance is about ±0.13 eV.", "With spin–orbit coupling and the spins along c, the gap is 1.75 eV and the two spins' conduction bottoms lie 0.72 eV apart. The shifts are those of like states in PBEsol+U, at the edges' k-points and others near them in energy. They are found in a fixed potential, so any reordering of the d orbitals is left out. Self-consistent r²SCAN+U was tried first, but didn't finish, or didn't reach this state or find its like levels.", "The remaining notes are on the crystal's structure and ground state.", "The crystal lies 9 meV per atom above another structure of this formula, one from our own calculations in space group P2_1/c.", "The magnetic order is undecided, since the lowest states are too close to rank with confidence.", "The gap depends on the order: in r²SCAN+U and on the same k-points, another state, with opposed spins and no net moment, has a gap that is 0.49 eV wider."]}, "run_times": {"this_property": ["Our DFT code, r²SCAN+U single point with band energies (12 atoms, 400 k-points, bands at 3 k-points, spin-polarised): 10 s on 16 vCPUs (AMD EPYC)."]}}